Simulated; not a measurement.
{"formula": "BaC2S2O6F6", "space_group": "C2/c", "property": "dielectric response", "method": {"name": "r²SCAN perturbation theory for the field, and r²SCAN+rVV10 finite displacements for the vibrations, at 0 K", "program": "dft", "known_error": "In our tests against measurements, in r²SCAN, electronic permittivities of main-group and closed-shell compounds were typically 4% too high (65 crystals), and static ones under 20 were 4% off (85, mostly measured at room temperature)."}, "notes": ["The indices and the reflectance, at normal incidence, hold well below the gap and above the vibrations, and the polarisability is by Clausius and Mossotti's relation. A single permittivity is a mean over directions, and the single index and the reflectance follow from the mean electronic permittivity. The principal indices are listed lowest first, and the birefringence is their spread.", "Tensors have x along a and y in the plane of a and b, and a Born tensor is that of the atom at its site's listed position, with a row for each direction of the field. An element's sites are numbered in the structure's order.", "The listed frequencies are harmonic, at Γ and transverse, with each degenerate set given once. Stability away from Γ wasn't calculated.", "The remaining notes are on the crystal's structure and ground state.", "The gap in r²SCAN+rVV10 is typically 20 to 30% too narrow, by our tests."], "caution": "Some of these results are doubtful; see the notes after them.", "values": {"static_permittivity": 4.3, "electronic_permittivity": 2.24, "ionic_permittivity": 2.06, "refractive_index": 1.5, "principal_refractive_indices": [1.477, 1.506, 1.507], "birefringence": 0.03, "reflectance_below_the_gap": 0.04, "electronic_polarisability_Å3_per_formula_unit": 16.2, "static_permittivity_tensor": [[3.54, 0, -0.32], [0, 4.73, 0], [-0.32, 0, 4.63]], "electronic_permittivity_tensor": [[2.18, 0, -0.02], [0, 2.27, 0], [-0.02, 0, 2.26]], "born_charges_e": [{"site": "Ba", "mean": 2.69, "tensor": [[2.19, 0, -0.25], [0, 2.99, 0], [-0.29, 0, 2.9]]}, {"site": "C", "mean": 1.94, "tensor": [[2.07, 0.1, 0.13], [0.03, 1.84, -0.03], [0.11, 0.04, 1.89]]}, {"site": "S", "mean": 2.75, "tensor": [[2.21, 0.19, -0.13], [0.45, 2.95, 0.07], [-0.08, 0.13, 3.09]]}, {"site": "O1", "mean": -1.36, "tensor": [[-1.38, -0.61, 0.11], [-0.62, -1.61, 0.04], [0.14, 0.04, -1.1]]}, {"site": "O2", "mean": -1.36, "tensor": [[-0.83, -0.11, -0.15], [-0.02, -1.3, -0.51], [-0.14, -0.42, -1.96]]}, {"site": "O3", "mean": -1.22, "tensor": [[-0.96, -0.3, 0.29], [-0.25, -1.38, 0.57], [0.26, 0.55, -1.33]]}, {"site": "F1", "mean": -0.71, "tensor": [[-0.56, 0.13, 0], [0.2, -0.92, -0.4], [0.06, -0.45, -0.66]]}, {"site": "F2", "mean": -0.68, "tensor": [[-0.54, 0.14, -0.23], [0.14, -0.44, 0.3], [-0.28, 0.32, -1.07]]}, {"site": "F3", "mean": -0.69, "tensor": [[-1.11, 0.36, 0.11], [0.4, -0.64, -0.11], [0.08, -0.08, -0.32]]}], "infrared_active_frequencies_cm-1": [43, 54, 57, 59, 64, 75, 84, 93, 112, 116, 118, 131, 150, 165, 224, 235, 241, 242, 315, 317, 359, 361, 366, 367, 505, 507, 522, 525, 568, 568, 583, 584, 611, 613, 764, 764, 1010, 1012, 1144, 1155, 1173, 1187, 1195, 1208, 1210, 1217, 1281, 1327], "permittivity_that_each_adds": [0.07, 0.0, 0.02, 0.03, 0.01, 0.01, 0.07, 0.22, 0.2, 0.5, 0.24, 0.03, 0.15, 0.02, 0.0, 0.0, 0.0, 0.01, 0.01, 0.01, 0.01, 0.0, 0.0, 0.0, 0.01, 0.01, 0.02, 0.0, 0.0, 0.0, 0.01, 0.01, 0.1, 0.01, 0.0, 0.0, 0.05, 0.01, 0.02, 0.03, 0.0, 0.01, 0.05, 0.01, 0.0, 0.05, 0.04, 0.01], "other_optical_frequencies_cm-1": [25, 41, 49, 50, 66, 66, 71, 79, 81, 84, 96, 114, 123, 131, 148, 150, 171, 217, 220, 236, 236, 331, 332, 353, 356, 356, 358, 505, 507, 520, 521, 567, 568, 580, 580, 635, 649, 765, 765, 1019, 1042, 1135, 1147, 1173, 1183, 1196, 1201, 1214, 1228, 1285, 1300], "highest_polar_longitudinal_frequency_cm-1": 1337}, "structure": {"cell": {"a": 21.574, "b": 4.755, "c": 9.532, "beta": 108.65}, "sites": [["Ba", "4e", 0, 0.0568, 0.25], ["C", "8f", 0.1706, 0.3321, 0.5618], ["S", "8f", 0.0896, 0.4883, 0.5377], ["O", "8f", 0.05, 0.2455, 0.5509], ["O", "8f", 0.0695, 0.4091, 0.885], ["O", "8f", 0.0992, 0.3003, 0.1509], ["F", "8f", 0.1622, 0.1147, 0.4681], ["F", "8f", 0.1976, 0.2405, 0.6994], ["F", "8f", 0.2098, 0.4807, 0.0301]], "relaxed_in": "r²SCAN+rVV10", "starting_structure": "a measured one from the Crystallography Open Database"}, "ground_state": {"method": "r²SCAN+rVV10", "program": "dft", "energy_above_hull_meV_per_atom": 118, "magnetic_order": "none"}, "notes_on_the_results": {"notes": ["Light that passes straight through the layers has indices of 1.506 and 1.507, which differ by 0.001.", "For a field straight across the layers the static permittivity is 3.46. Of the 2.06 that the ions add to the mean permittivity, 0.50 comes from the vibration at 116 cm⁻¹ (kinetic energy 43% Ba, 39% O and 13% S), 0.24 from that at 118 cm⁻¹ (50% Ba, 23% O and 16% F) and 0.22 from that at 93 cm⁻¹ (56% O, 18% Ba, 13% F and 12% S). The polar vibrations' mean frequency, weighted by what each adds and taken over inverse squares, is 123 cm⁻¹. That leaves out those under 59 cm⁻¹, which together add only 0.09.", "The lowest optical vibration's kinetic energy is 64% F and 19% Ba, and the highest one's 52% O and 41% S.", "The lowest vibration at Γ, at 25 cm⁻¹, is too near zero to tell whether the crystal would distort.", "The structure's symmetry forbids piezoelectricity.", "The remaining notes are on the crystal's structure and ground state.", "The crystal's relaxation moved far from the starting structure.", "Its volume ends 9% smaller than in the measured structure from which it began. The calculation leaves out thermal and zero-point expansion."]}, "run_times": {"this_property": ["r²SCAN+rVV10 finite-difference Γ-point phonons with their ground state (34 atoms, 24 k-points): 6.2 min on 16 vCPUs (AMD EPYC).", "r²SCAN DFPT permittivity and Born charges with their ground state (34 atoms, 24 k-points, further k-points of its own for the field's response): 24 s on 16 vCPUs (AMD EPYC).", "Together these used 1.7 vCPU-hours."]}}